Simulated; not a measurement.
{"formula": "La2ScRhPd2Sn3", "space_group": "Amm2", "property": "orbital make-up of the electronic states", "method": {"name": "r²SCAN, with Löwdin's projections of the states", "program": "our DFT code", "known_error": "In our tests on 61 crystals, our DFT code and VASP agreed within 0.05 eV on a centre and 1 point on a share nine times in ten, but another choice of orbitals often changes a share by 10 to 60% of itself, and typically moves a centre by 0.1 eV, or by 0.3 for an early metal's d and 0.7 for a metal's p."}, "notes": ["Our DFT code projects the states on free atoms' orbitals, made orthogonal by Löwdin's method, and our own script averages over energy, so counts and shares are approximate.", "A shell's centre is the mean energy of the middle 80% of its filled states, over all its element's atoms, and its marks are the means around their 10% and 90% points. Its count includes its share of the bonds, so a formally empty shell has one too.", "Energies are from the Fermi level, and states are counted down to −12 eV, or −17 for La 5d, Sc 3d, Sn 5s and Sn 5p. A shell may have gaps between its marks, so its centre is a mean and needn't be a level. Weight in a distant band can pull a mark far out, and the centre too.", "Densities of states are of both spins, and are converged to about 5%, except beside narrow peaks and in dips. Those at the Fermi level are averaged over about 0.1 eV, so beside a steep edge they take in its tail.", "The rest of the states lies in shells that aren't named, such as most elements' outer s, or in no orbital, as between the atoms. Most metals' empty p shells aren't projected on, so their neighbours' counts and shares take in part of that weight.", "The d shells of La and Sc are wide enough to take in part of the neighbours' states, so their weight in the filled states and at the Fermi level can be too high.", "The f shell of La is empty in the free atom, so its count is mixed in from other states, and its weight in the filled states and at the Fermi level depends much on the projection.", "These states are calculated without spin–orbit coupling, which would split Sn 5p."], "values": {"filled_shells": {"La 5d": {"electrons_per_atom": 2.2, "centre_eV": -2.34, "lower_mark_eV": -6.1, "upper_mark_eV": -0.3}, "La 4f": {"electrons_per_atom": 0.2, "centre_eV": -1.77, "lower_mark_eV": -4.1, "upper_mark_eV": -0.3}, "Sc 3d": {"electrons_per_atom": 1.6, "centre_eV": -1.91, "lower_mark_eV": -4.8, "upper_mark_eV": -0.2}, "Rh 4d": {"electrons_per_atom": 8.4, "centre_eV": -2.46, "lower_mark_eV": -4.1, "upper_mark_eV": -1.1}, "Pd 4d": {"electrons_per_atom": 9.3, "centre_eV": -3.36, "lower_mark_eV": -4.1, "upper_mark_eV": -2.4}, "Sn 5s": {"electrons_per_atom": 1.3, "centre_eV": -7.51, "lower_mark_eV": -9.2, "upper_mark_eV": -3.4}, "Sn 5p": {"electrons_per_atom": 2.8, "centre_eV": -2.57, "lower_mark_eV": -5.3, "upper_mark_eV": -0.4}}, "states_at_the_fermi_level_per_eV_per_atom": 0.43, "mean_states_per_eV_per_atom_in_ranges_from_the_fermi_level": {"−1.5 to 0 eV": 0.62, "−0.3 to 0 eV": 0.57, "0 to 0.3 eV": 0.38, "0 to 1.5 eV": 0.57}, "shares_at_the_fermi_level_percent": {"La 5d": 28, "Sn 5p": 27, "Sc 3d": 16, "Rh 4d": 7, "Pd 4d": 6, "La 4f": 3, "Sn 5s": 1, "the rest": 12}, "states_at_the_fermi_level_per_eV_per_atom_of_its_element": {"La 5d": 0.54, "La 4f": 0.057, "Sc 3d": 0.6, "Rh 4d": 0.27, "Pd 4d": 0.11, "Sn 5s": 0.016, "Sn 5p": 0.34}}, "structure": {"cell": {"a": 4.091, "b": 13.138, "c": 7.509}, "sites": [["La", "4d", 0, 0.2053, 0], ["Sc", "2a", 0, 0, 0.3961], ["Rh", "2a", 0, 0, 0.7767], ["Pd", "4e", 0.5, 0.1566, 0.2955], ["Sn", "2b", 0.5, 0, 0.0448], ["Sn", "4e", 0.5, 0.1212, 0.6611]], "relaxed_in": "r²SCAN", "starting_structure": "a calculated one from the Open Quantum Materials Database"}, "ground_state": {"method": "r²SCAN", "program": "our DFT code", "energy_above_hull_meV_per_atom": 48, "magnetic_order": "none"}, "notes_on_the_results": {"notes": ["Within 1.5 eV of the Fermi level the density of states, per eV and atom and averaged over about 0.1 eV, is highest (1.06) at the upper end of that range. Within 1.5 eV of the Fermi level it is lowest (0.35) at +0.50 eV."]}, "run_times": {"this_property": ["Our DFT code, r²SCAN single point with density of states (9 atoms, 324 k-points, 1,600-point k-mesh for the density of states): 59 s on 16 vCPUs (AMD EPYC)."]}}